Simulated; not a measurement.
{"formula": "BaInP", "space_group": "Pnma", "property": "surface energy and work function", "of": {"face": "(1 0 0)", "terminations": ["In, with In at 0.13 Å beneath it as cut", "Ba, with P at 0.20 Å beneath it as cut"]}, "method": {"name": "r²SCAN+rVV10 on a slab", "program": "dft", "known_error": "In our r²SCAN tests, work functions were 0.2 eV too low on average and up to 0.7 (37 faces of 16 crystals), and five elements' mean surface energies within 21% of measurement; compounds' are untested."}, "notes": ["The surface stress is rough: in our test on one face of a metal, it went from 0.8 to 1.9 N/m with the mesh and the thickness.", "The slab's two sides differ, so its energy and stress are their means, and any pair of numbers is in the order of the terminations.", "The slab is bare and stoichiometric. A learned potential (PET-OMat) chose its cut and starting positions, from which r²SCAN+rVV10 relaxed it, with its middle held. A reconstruction may have been missed, and no other thickness was tried."], "structure": {"cell": {"a": 7.649, "b": 5.006, "c": 9.375}, "sites": [["Ba", "4c", 0.1314, 0.25, 0.1604], ["In", "4c", 0.4916, 0.25, 0.9206], ["P", "4c", 0.1582, 0.25, 0.821]], "relaxed_in": "r²SCAN+rVV10", "starting_structure": "a calculated one from the Alexandria database", "slab": {"atoms": 24, "thickness_A": 15.3, "surface_cell": {"a": 5.01, "b": 9.38, "gamma": 90.0}}}, "values": {"mean_surface_energy_J_per_m2": 0.78, "work_function_eV": [3.8, 2.68], "mean_tensile_surface_stress_averaged_over_directions_N_per_m": 0.9, "outer_atoms_move_out_from_slab_middle_A": [{"In": -0.38}, {"Ba": 0.03}]}, "ground_state": {"method": "r²SCAN+rVV10", "program": "dft", "energy_above_hull_meV_per_atom": 0, "magnetic_order": "none"}, "notes_on_the_results": {"notes": ["The cut breaks 8.5 Ba–P (3.35 Å) and 4.3 In–P (2.60 to 2.72 Å) bonds per nm², for the two new faces together."]}, "run_times": {"this_property": ["The learned potential PET-OMat, first guess at the structure, which DFT may not use (12 atoms): 7 s on 4 vCPUs (AMD EPYC).", "The learned potential PET-OMat, screening and relaxations of candidate slabs, 3 runs (at most 112 atoms): from 40 s (1 face) to 4.4 min (13 faces) on 16 vCPUs (AMD EPYC), summing to 5.9 min.", "r²SCAN+rVV10 relaxation in a fixed cell, 4 runs (24 atoms, cell with vacuum): from 31 s (24 k-points, 5 steps) to 2.1 min (32 k-points, 6 steps) on 16 vCPUs (Intel Xeon), summing to 4.6 min.", "r²SCAN+rVV10 single point, 7 runs: from 12 s (12 atoms, 616 k-points) to 96 s (24 atoms, 66 k-points, cell with vacuum) on 16 vCPUs, summing to 5.0 min.", "Together these used 4.1 vCPU-hours.", "These runs were for 4 cuts of its faces together."]}}